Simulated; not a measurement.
{"formula": "MnScN2", "space_group": "C2/m", "property": "relaxed structure and formation energy", "method": {"name": "r²SCAN", "program": "dft", "known_error": "On compounds other than oxides and halides in our tests, it missed measured formation enthalpies by 0.06 eV per atom and volumes by 1.6% on average. Its competing phases and elements may have used any of our builds. Put on one zero, their energies agreed within 0.13 meV per atom in nine of ten, but about one magnetic run in fifty ended in another state."}, "notes": ["A learned potential took the relaxation's first steps, and DFT finished it. No distortion of lower symmetry was looked for, except any that an order of spins or orbitals brings, so the crystal may be unstable against one.", "The hull is built from a list of measured and predicted phases of these elements, in the same method. Most of those were relaxed by a learned potential and then loosely by DFT, which in a few left the potential's cell as it was.", "In our tests the cohesive energies of 22 transition metals missed by 0.4 eV per atom on average, and a compound carries its elements' errors in proportion.", "Our list of phases has no other structure of this formula, so none was compared.", "Its gap is called direct or indirect in the zone of the magnetic cell, which is twice as large as the crystal's primitive cell and folds its bands.", "r²SCAN can choose the wrong magnetic order, or give one to a crystal that really has none."], "caution": "Some of these results are doubtful; see the notes after them.", "values": {"formation_energy_eV_per_atom": -1.302, "energy_above_hull_meV_per_atom": 82, "cohesive_energy_eV_per_atom": 5.51, "band_gap_eV": 0.31, "gap_is_direct": false, "least_direct_gap_eV": 0.54, "density_g_per_cm3": 5.13, "volume_Å3_per_atom": 10.35, "magnetic_order": "antiferromagnetic", "kind_of_order_is_decided_in_this_method": false, "net_moment_μB_per_formula_unit": 0.0, "dimensions_of_bonding": 3, "is_polar": false, "nearest_neighbours_Å": {"Mn–N": 1.98, "Sc–N": 2.16}, "neighbours": {"Mn": "6 N (2 at 1.98 and 4 at 2.24 Å, the nearest two 180° apart), 6 Sc (4 at 3.02 and 2 at 3.12 Å) and 4 Mn at 3.07 Å [MnN₆ octahedron, uneven bonds, angles 87 to 93°]", "Sc": "6 N (2 at 2.16 and 4 at 2.23 Å), 6 Mn (4 at 3.02 and 2 at 3.12 Å) and 6 Sc (4 at 3.07 and 2 at 3.20 Å) [ScN₆ octahedron]", "N": "3 Mn (1 at 1.98 and 2 at 2.24 Å) and 3 Sc (1 at 2.16 and 2 at 2.23 Å)"}, "lowest_mixture_of_other_formulas": [{"formula": "MnN", "space_group": "Fm-3m", "share_of_atoms": 0.5, "formation_energy_eV_per_atom": -0.587, "structure_is_from": "the Materials Project"}, {"formula": "ScN", "space_group": "Fm-3m", "share_of_atoms": 0.5, "formation_energy_eV_per_atom": -2.18, "structure_is_from": "the Materials Project"}], "energy_above_that_mixture_meV_per_atom": 82}, "structure": {"cell": {"a": 5.249, "b": 3.198, "c": 5.133, "beta": 105.99}, "sites": [["Mn", "2a", 0, 0, 0], ["Sc", "2d", 0, 0.5, 0.5], ["N", "4i", 0.2381, 0, 0.7593]], "relaxed_in": "r²SCAN", "before_relaxation": {"source": "a calculated one from the Alexandria database", "space_group": "R-3m", "cell": {"a": 3.055, "c": 14.366}, "sites": [["Mn", "3a", 0, 0, 0], ["Sc", "3b", 0, 0, 0.5], ["N", "6c", 0, 0, 0.2583]]}}, "notes_on_the_results": {"notes": ["In a separate calculation of its elastic constants at 0 K, a strain lowered the structure's energy, so it came out mechanically unstable. These values are for it undistorted.", "The crystal's relaxation began in space group R-3m with 4 atoms in the primitive cell, and didn't keep that symmetry.", "Through its 6 N, Mn shares edges with 6 Mn and 6 Sc, and corners with 6 Sc. Through its 6 N, Sc shares edges with 6 Mn and 6 Sc, and corners with 6 Mn.", "The formation energy is relative to antiferromagnetic δ-Mn (lower in r²SCAN than its usual form), hcp Sc (ferromagnetic in r²SCAN, unlike the real metal; the moments lower that metal by about 40 meV per Sc atom) and N₂ molecules.", "The magnetic order is undecided, since the states that were compared may fill their orbitals differently.", "Against the structure on which the magnetic orders were first compared, the lowest one's relaxation strains the crystal by up to 5.2% and shifts atoms by up to 0.08 Å.", "Without a U, the gap in r²SCAN of a compound with moments on an open d shell can be several times too narrow."]}, "run_times": {"relaxation_and_ground_state": ["The learned potential PET-OMat, first guess at the structure, which DFT may not use (4 atoms): 10 s on 4 vCPUs (AMD EPYC).", "r²SCAN single point, 20 runs: from 5 s (4 atoms, 1,323 k-points, light settings) to 17 s (8 atoms, 432 k-points, spin-polarised) on 4 vCPUs (AMD EPYC), summing to 3.1 min.", "r²SCAN single point, 12 runs (spin-polarised): from 7 s (8 atoms, 800 k-points, light settings) to 22 s (16 atoms, 400 k-points, light settings) on 16 vCPUs (AMD EPYC), summing to 2.6 min.", "r²SCAN relaxation, 4 runs (4 atoms, spin-polarised): from 11 s (864 k-points, 5 steps) to 17 s (1,323 k-points, 5 steps) on 4 vCPUs (AMD EPYC), summing to 56 s.", "r²SCAN relaxation, 7 runs (spin-polarised): from 9 s (8 atoms, 675 k-points, 4 steps) to 34 s (16 atoms, 240 k-points, 7 steps) on 16 vCPUs (AMD EPYC), summing to 2.2 min.", "r²SCAN single point with band energies, 3 runs (8 atoms, 432 k-points, spin-polarised): from 7 s (bands at 22 k-points) to 12 s (bands at 452 k-points) on 16 vCPUs (AMD EPYC), summing to 29 s.", "Together these used 1.7 vCPU-hours."]}}